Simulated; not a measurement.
{"formula": "Na2SnGeP2", "space_group": "P3m1", "property": "Bader charges", "method": {"name": "r²SCAN+rVV10, with Bader's analysis of the density", "program": "our DFT code", "known_error": "In our tests on over 100 crystals, our DFT code's and VASP's mean charges of an element differed by 0.01 e in the median, and by about 0.3 e at most, in perchlorates, where our DFT code's match a calculation with all the electrons."}, "notes": ["Sites are numbered by element in the order of the structure's list, and are given only where an element's atoms differ by 0.05 e or more.", "A Bader charge is not an oxidation state: in a salt it's usually smaller, and in an alloy it also counts how the atoms share the space.", "Our own script averages the atoms' charges, and gives any maximum of the density on a bond between two like atoms of a non-metal or metalloid to those atoms.", "The values leave out spin–orbit coupling."], "caution": "The crystal's structure or ground state is in some doubt; see the notes after the results.", "structure": {"cell": {"a": 3.763, "c": 11.351}, "sites": [["Na", "1a", 0, 0, 0], ["Na", "1b", "1/3", "2/3", 0.4814], ["Sn", "1c", "2/3", "1/3", 0.7081], ["Ge", "1c", "2/3", "1/3", 0.2032], ["P", "1a", 0, 0, 0.3042], ["P", "1b", "1/3", "2/3", 0.8265]], "relaxed_in": "r²SCAN+rVV10", "starting_structure": "a calculated one from the Open Quantum Materials Database"}, "values": {"mean_charges_e": {"Na": 0.83, "Sn": 0.34, "Ge": 0.16, "P": -1.08}, "charges_of_unlike_sites_e": {"P1": -1.0, "P2": -1.16}, "mean_basin_volumes_Å3": {"Na": 10.1, "Sn": 31.7, "Ge": 27.0, "P": 30.1}}, "ground_state": {"method": "r²SCAN+rVV10", "program": "our DFT code", "energy_above_hull_meV_per_atom": 20, "magnetic_order": "none"}, "notes_on_the_results": {"notes": ["The remaining notes are on the crystal's structure and ground state.", "At its size, the gap in r²SCAN+rVV10 is typically 20 to 40% too narrow, by our tests, and can be under half the real one."]}, "run_times": {"this_property": ["Our DFT code, r²SCAN+rVV10 single point with Bader charges (6 atoms, 400 k-points): 20 s on 4 vCPUs (Intel Xeon)."]}}